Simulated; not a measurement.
{"material": "amorphous SiO₂/largely crystalline HfO₂ with an oxide layer of 50% Lu and 50% Pm", "family": "dipole layers between amorphous silica and largely crystalline hafnia", "design": {"dopant": "Lu", "codopant": "Pm", "share": 50}, "added_cations_1e14_per_cm2": {"Lu": 3.63, "Pm": 3.63}, "method": "Learned potentials made this structure. NEP89 quenched the two films, and PET-MAD relaxed them, and then, with every mass set to 25 u, melted the middle of the stack at 5000 K, held it at 3200 K for 4.5 ps, cooled it to 1400 K in 9 ps and then to 100 K, and relaxed it. r²SCAN in our DFT code at 500 eV (PAW, Γ point, dipole correction) then relaxed it for up to 12 steps, towards 0.12 eV/Å. Atoms tagged 0 stayed where the potentials put them, and those tagged 2 moved as one body. The undoped stacks' and crystalline oxides' values were calculated beforehand in our DFT code, with the same PAW files. A threshold shift is the vacuum step of a blank, which is the same stack with a layer of HfO₂, less this stack's. The learned potential is poor for open 4f shells, so it melted La in place of Pm, and only the DFT relaxation tells the two apart. There Pm is trivalent, with its 4f electrons held in the core, so their levels are left out of the gap.", "check_against_measurements": "This method missed its check: for six elements, differences between mean shifts were 0.32 V off, where 0.25 was allowed and predicting no change gives 0.44. That supports a large change's direction, and not its size. The other quantities are unchecked. No measured shift was compared for Lu. No measured shift was compared for Pm.", "limits": "There is no silicon channel, gate metal or fixed charge, and the layer was put at the interface by hand. The potentials have no explicit long-range electrostatics. PET-MAD's energies favour large dipoles more than r²SCAN's do, so it probably exaggerates differences between layers. The slab's free faces can set its gap. The melt's height is fixed by an assumed volume for each oxide, which the added thickness mostly repeats.", "note": "This is one small glass. Its step scatters from glass to glass by 0.6 to 1.2 V, depending on the layer, so only the mean of many is a prediction. A state's shares are as our DFT code divides it among the atoms, and another division would give other shares.", "caution": "Some of these results are doubtful; see the notes after them.", "zero_of_the_shifts": "The blank only adds HfO₂ to HfO₂, which should shift nothing, yet its vacuum step lies 0.26 ± 0.05 V from that of the stack with no layer, for an unknown cause. So the zero of these shifts is unsure by about that much, and those from the blank were mostly more negative than the measured ones.", "threshold_shift_of_all_cells_V": {"mean": -0.48, "standard_error": 0.073, "cells": 127, "mean_from_the_stack_with_no_layer": -0.215}, "r2SCAN": {"vacuum_step_hafnia_less_silica_eV": -1.956, "slab_gap_eV": 3.899, "highest_filled_state_shares": {"O": 0.95, "Si": 0.02, "Hf": 0.02, "Lu": 0.0, "Pm": 0.01}, "lowest_empty_state_shares": {"O": 0.46, "Si": 0.0, "Hf": 0.53, "Lu": 0.01, "Pm": 0.0}, "threshold_shift_V": 0.05, "largest_force_left_eV_per_angstrom": 0.294, "dopants": {"Lu": {"effective_coordination_number": 5.27, "oxygen_bond_angstrom": 2.217, "share_of_its_oxygens_on_Si": 0.33, "share_of_its_oxygens_on_Hf": 0.67}, "Pm": {"effective_coordination_number": 5.12, "oxygen_bond_angstrom": 2.35, "share_of_its_oxygens_on_Si": 0.65, "share_of_its_oxygens_on_Hf": 0.41}}, "Si_O_Si_bridges": 40, "oxygens_on_one_Si": 16, "O_O_bonds": 0}, "structure_from_the_learned_potentials": {"cell_angstrom": [10.5, 10.5, 29.0], "elements": "O O O O O Si O Si O O O O Si O Si O Si O Si O O O O Si O Si Si Si O Si O O O Si O Si Si O Si Si O O Si O O Si O Si O O O O O O O Si Si O O O O Si O O O O O O Si O O Si O Hf O O O O Hf Hf O O Hf O O Hf O O Hf O Hf O O O O O Hf O Hf O O O O O O O Hf O O O Hf Hf Hf O O Hf O Hf Hf O O O Hf Hf Hf O O O O O O Hf Hf Hf O O Hf O O O O O O Hf O Lu O Lu Lu O O Pm Pm Pm O O O O O O Pm O Lu O", "tags": "00010111010101100110000000010110111000000010110111001100010111111011110112222121121122112121222212112222122121122112121222111122211211121111121211111111111111111111", "positions_angstrom": [[1.98, 3.914, 7.847], [7.871, 2.614, 7.965], [5.545, 5.747, 6.469], [6.766, 1.133, 11.722], [4.013, 0.08, 5.888], [2.964, 2.044, 11.227], [2.951, 8.733, 9.864], [0.948, 3.163, 13.374], [9.98, 6.447, 5.087], [7.481, 8.604, 14.608], [4.756, 4.007, 8.236], [3.65, 3.263, 10.397], [0.583, 4.335, 8.576], [7.076, 9.748, 9.781], [3.547, 6.869, 13.56], [0.914, 9.46, 8.826], [7.845, 2.907, 6.35], [1.963, 3.088, 14.679], [2.301, 10.148, 9.346], [8.814, 4.104, 5.828], [8.344, 1.584, 5.514], [6.611, 7.559, 8.146], [1.002, 4.284, 5.433], [5.262, 9.753, 6.505], [1.362, 9.98, 6.312], [8.335, 0.04, 6.036], [10.143, 5.045, 5.927], [1.909, 8.855, 15.494], [5.351, 8.254, 5.881], [7.38, 4.958, 11.085], [1.794, 2.746, 12.078], [2.798, 0.661, 8.14], [5.024, 7.303, 13.929], [7.842, 0.169, 10.898], [2.35, 7.7, 14.394], [9.176, 7.733, 5.725], [5.084, 4.227, 6.667], [10.095, 8.07, 7.022], [2.203, 3.553, 6.259], [0.196, 9.522, 7.378], [6.27, 3.27, 6.099], [4.989, 9.603, 8.092], [5.554, 1.308, 12.823], [9.394, 0.018, 7.292], [8.242, 3.684, 10.456], [4.463, 4.521, 9.74], [2.123, 1.965, 5.954], [3.767, 7.457, 10.482], [8.75, 9.806, 11.896], [2.256, 0.754, 10.523], [6.756, 10.362, 6.376], [8.835, 9.25, 5.108], [5.287, 7.999, 10.354], [3.188, 7.216, 11.981], [10.26, 2.956, 8.749], [2.582, 0.539, 6.541], [6.294, 7.138, 6.598], [1.06, 8.025, 16.627], [7.734, 7.048, 5.918], [5.846, 4.778, 10.563], [4.471, 1.91, 15.735], [6.761, 10.048, 14.907], [8.207, 6.281, 10.706], [0.216, 4.622, 13.238], [0.873, 9.921, 14.826], [10.331, 5.324, 7.53], [3.692, 5.984, 9.75], [0.762, 5.096, 9.966], [8.77, 2.627, 9.318], [5.716, 2.733, 13.601], [3.7, 4.014, 5.85], [6.014, 8.746, 9.107], [1.523, 10.333, 20.093], [1.856, 7.385, 22.385], [5.354, 0.702, 23.913], [0.106, 1.015, 22.087], [5.353, 3.509, 23.851], [5.338, 7.252, 20.228], [8.857, 2.135, 22.38], [3.498, 0.3, 19.953], [4.088, 1.336, 12.152], [1.854, 0.702, 23.908], [2.798, 3.401, 18.663], [8.496, 5.529, 15.599], [5.358, 8.762, 23.859], [5.357, 7.386, 22.39], [0.96, 2.717, 18.093], [8.857, 1.44, 20.338], [3.607, 10.051, 23.485], [1.592, 7.244, 20.218], [0.108, 10.053, 23.483], [5.616, 4.997, 15.412], [3.606, 1.016, 22.093], [8.857, 5.95, 23.91], [5.352, 5.948, 23.913], [7.11, 8.794, 21.908], [8.798, 4.597, 17.369], [0.106, 6.268, 22.091], [0.278, 1.362, 19.534], [3.196, 8.946, 18.942], [1.855, 5.949, 23.906], [3.606, 6.269, 22.09], [1.852, 3.509, 23.846], [7.106, 6.27, 22.098], [3.611, 1.495, 18.31], [3.6, 3.539, 21.896], [0.104, 4.798, 23.475], [6.162, 7.377, 17.471], [0.106, 8.789, 21.905], [10.322, 5.739, 17.899], [10.427, 5.389, 19.932], [3.602, 4.799, 23.477], [5.355, 2.134, 22.384], [0.06, 0.133, 18.016], [3.749, 6.776, 17.761], [7.107, 10.052, 23.489], [5.472, 1.748, 20.333], [1.855, 2.134, 22.377], [4.612, 8.734, 17.467], [1.859, 8.76, 23.854], [8.855, 3.51, 23.849], [0.101, 3.54, 21.892], [4.048, 3.652, 14.922], [5.262, 5.321, 17.372], [7.158, 7.312, 19.325], [9.097, 3.977, 19.423], [7.104, 3.543, 21.898], [7.106, 1.02, 22.099], [8.858, 8.761, 23.862], [7.268, 1.479, 18.38], [5.32, 10.14, 18.881], [7.104, 4.8, 23.482], [5.434, 1.402, 17.35], [3.432, 6.462, 19.712], [7.154, 5.367, 18.472], [8.861, 0.703, 23.91], [7.17, 0.271, 19.891], [1.921, 4.906, 19.677], [4.472, 4.697, 19.289], [5.975, 3.361, 17.578], [8.956, 6.816, 20.225], [3.615, 8.792, 21.903], [3.18, 5.332, 13.921], [8.857, 7.388, 22.39], [8.051, 0.566, 14.807], [1.027, 8.759, 18.726], [7.426, 4.964, 12.749], [6.865, 3.397, 19.584], [6.916, 6.482, 14.315], [5.984, 10.082, 16.358], [10.264, 2.101, 13.748], [8.126, 3.066, 14.158], [0.51, 6.06, 15.179], [0.534, 1.523, 16.064], [10.012, 7.39, 13.663], [9.205, 3.009, 16.284], [5.676, 10.498, 13.777], [8.77, 1.193, 10.046], [3.248, 9.443, 16.171], [2.131, 2.142, 20.282], [10.288, 6.385, 11.452], [7.889, 9.111, 19.144], [9.398, 9.436, 13.822], [3.439, 4.203, 16.841]]}, "structure_after_r2SCAN": {"cell_angstrom": [10.5, 10.5, 29.0], "elements": "O O O O O Si O Si O O O O Si O Si O Si O Si O O O O Si O Si Si Si O Si O O O Si O Si Si O Si Si O O Si O O Si O Si O O O O O O O Si Si O O O O Si O O O O O O Si O O Si O Hf O O O O Hf Hf O O Hf O O Hf O O Hf O Hf O O O O O Hf O Hf O O O O O O O Hf O O O Hf Hf Hf O O Hf O Hf Hf O O O Hf Hf Hf O O O O O O Hf Hf Hf O O Hf O O O O O O Hf O Lu O Lu Lu O O Pm Pm Pm O O O O O O Pm O Lu O", "tags": "00010111010101100110000000010110111000000010110111001100010111111011110112222121121122112121222212112222122121122112121222111122211211121111121211111111111111111111", "positions_angstrom": [[1.98, 3.914, 7.847], [7.871, 2.614, 7.965], [5.545, 5.747, 6.469], [6.576, 1.003, 11.361], [4.013, 0.08, 5.888], [2.862, 2.06, 11.143], [2.972, 8.682, 9.889], [0.792, 2.925, 13.202], [9.98, 6.447, 5.087], [7.398, 8.375, 14.18], [4.756, 4.007, 8.236], [3.506, 3.262, 10.292], [0.583, 4.335, 8.576], [7.213, 9.762, 9.474], [3.537, 6.704, 13.63], [0.914, 9.46, 8.826], [7.845, 2.907, 6.35], [1.849, 2.792, 14.448], [2.33, 10.09, 9.328], [8.814, 4.104, 5.828], [8.344, 1.584, 5.514], [6.611, 7.559, 8.146], [1.002, 4.284, 5.433], [5.262, 9.753, 6.505], [1.362, 9.98, 6.312], [8.335, 0.04, 6.036], [10.143, 5.045, 5.927], [1.746, 8.669, 15.224], [5.351, 8.254, 5.881], [7.245, 4.905, 11.012], [1.56, 2.721, 11.817], [2.798, 0.661, 8.14], [4.778, 7.195, 14.561], [7.816, 0.131, 10.692], [2.161, 7.432, 14.201], [9.176, 7.733, 5.725], [5.084, 4.227, 6.667], [10.095, 8.07, 7.022], [2.203, 3.553, 6.259], [0.196, 9.522, 7.378], [6.27, 3.27, 6.099], [4.989, 9.603, 8.092], [5.524, 1.18, 12.593], [9.394, 0.018, 7.292], [8.257, 3.692, 10.457], [4.378, 4.5, 9.717], [2.123, 1.965, 5.954], [3.881, 7.478, 10.518], [8.645, 9.709, 11.684], [2.343, 0.652, 10.541], [6.756, 10.362, 6.376], [8.835, 9.25, 5.108], [5.368, 8.098, 10.358], [3.612, 7.222, 12.086], [10.26, 2.956, 8.749], [2.582, 0.539, 6.541], [6.294, 7.138, 6.598], [0.859, 7.835, 16.316], [7.734, 7.048, 5.918], [5.727, 4.59, 10.616], [4.446, 1.53, 15.322], [6.662, 9.801, 14.499], [7.958, 6.252, 10.569], [-0.028, 4.351, 13.208], [0.774, 9.767, 14.542], [10.331, 5.324, 7.53], [3.745, 6.018, 9.768], [0.745, 5.1, 9.962], [8.779, 2.631, 9.299], [5.93, 2.503, 13.433], [3.7, 4.014, 5.85], [6.045, 8.761, 9.052], [1.451, 9.971, 19.616], [1.788, 6.914, 21.936], [5.285, 0.231, 23.464], [0.037, 0.544, 21.638], [5.284, 3.038, 23.402], [5.281, 6.848, 19.789], [8.788, 1.664, 21.931], [3.447, -0.233, 19.485], [3.967, 1.595, 12.257], [1.785, 0.231, 23.459], [2.837, 2.994, 18.331], [8.514, 5.376, 15.346], [5.289, 8.291, 23.41], [5.289, 6.915, 21.94], [0.978, 2.372, 17.659], [8.716, 1.118, 19.869], [3.538, 9.58, 23.035], [1.461, 6.829, 19.8], [0.039, 9.582, 23.034], [5.656, 4.545, 15.132], [3.537, 0.546, 21.644], [8.788, 5.479, 23.461], [5.283, 5.478, 23.464], [7.042, 8.323, 21.459], [8.815, 4.33, 17.042], [0.037, 5.798, 21.642], [0.207, 1.085, 19.087], [3.102, 8.409, 18.482], [1.786, 5.478, 23.457], [3.537, 5.798, 21.641], [1.784, 3.038, 23.396], [7.037, 5.799, 21.648], [3.504, 1.023, 17.915], [3.531, 3.068, 21.446], [0.035, 4.327, 23.026], [6.197, 6.883, 17.035], [0.037, 8.318, 21.456], [10.368, 5.458, 17.496], [10.471, 5.022, 19.537], [3.534, 4.328, 23.028], [5.286, 1.664, 21.935], [-0.076, -0.139, 17.605], [3.712, 6.325, 17.26], [7.039, 9.581, 23.04], [5.42, 1.23, 19.881], [1.786, 1.663, 21.928], [4.533, 8.226, 16.861], [1.791, 8.289, 23.405], [8.786, 3.04, 23.4], [0.032, 3.069, 21.443], [4.014, 3.292, 14.572], [5.224, 4.844, 17.062], [7.099, 6.863, 18.908], [9.212, 3.552, 18.967], [7.036, 3.072, 21.449], [7.038, 0.549, 21.65], [8.789, 8.29, 23.413], [7.211, 0.921, 17.879], [5.247, 9.6, 18.425], [7.036, 4.329, 23.033], [5.307, 0.949, 16.958], [3.347, 6.167, 19.223], [7.14, 4.863, 18.14], [8.792, 0.232, 23.461], [7.076, -0.237, 19.404], [1.896, 4.528, 19.249], [4.362, 4.382, 18.934], [5.8, 2.862, 17.374], [8.907, 6.39, 19.797], [3.546, 8.322, 21.454], [3.258, 5.116, 13.724], [8.789, 6.917, 21.941], [7.915, 0.354, 14.476], [0.782, 8.398, 18.402], [7.426, 4.918, 12.664], [7.03, 2.802, 19.157], [6.822, 6.287, 14.343], [5.873, 9.67, 15.926], [10.142, 1.805, 13.489], [8.137, 2.902, 13.879], [0.369, 5.928, 14.977], [0.364, 1.261, 15.733], [9.974, 7.227, 13.417], [9.078, 2.734, 15.965], [5.569, 10.26, 13.375], [8.819, 1.223, 10.048], [3.087, 9.244, 15.874], [2.044, 1.766, 19.876], [9.947, 5.953, 11.484], [7.901, 8.636, 18.71], [9.329, 9.273, 13.524], [3.438, 3.763, 16.488]]}, "notes_on_the_results": {"known_limit": "Where our DFT code holds a lanthanide's 4f shell in the core, it uses pslibrary's PAW files with an added f projector. That projector was set by agreement with VASP, so a repeat in VASP isn't wholly independent. "}, "run_times": ["melt and quench of 2 cells with the learned potential PET-MAD, 64 runs (164 atoms): 2,799 to 5,466 s each on 4 vCPUs (AMD EPYC, Intel Xeon).", "r²SCAN relaxation in our DFT code, 128 runs (164 atoms): 192 to 1,588 s each on 16 vCPUs (AMD EPYC, Intel Xeon).", "HSE06 single point in our DFT code, 4 runs (164 atoms): 889 to 1,066 s each on 16 vCPUs (Intel Xeon)."]}